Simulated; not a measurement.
{"formula": "NiIr", "space_group": "Pmma", "property": "electric field gradients and quadrupole couplings", "method": {"name": "r²SCAN", "program": "our DFT code", "known_error": "These runs use our DFT code's usual PAW data, as the ground state did."}, "notes": ["The gradients are for atoms at rest. Vzz is the tensor's principal value of largest size. A coupling is the size of eQVzz/h, for the isotope's tabulated quadrupole moment Q (Stone, IAEA, INDC(NDS)-0833, 2021).", "Spin–orbit coupling is left out, which can move the gradients at and beside Ir. In our tests it moved some heavy elements' by next to nothing, and Bi's in Bi₂Se₃ by over half.", "The gradients are those of the magnetic state, whose order, uneven filling of the orbitals or slight distortion can give a site a gradient or an asymmetry that the structure's symmetry forbids. Where it makes a site's atoms differ, the largest is given. An NQR line leaves out the hyperfine field of that order, which would split it."], "caution": "Some of these results are doubtful; see the notes after them.", "structure": {"cell": {"a": 4.241, "b": 2.685, "c": 4.374}, "sites": [["Ni", "2e", 0.25, 0, 0.1696], ["Ir", "2f", 0.25, 0.5, 0.6745]], "relaxed_in": "r²SCAN", "starting_structure": "a calculated one from the Open Quantum Materials Database"}, "values": {"sites": {"Ni": {"Vzz_1e21_V_per_m2": -0.78, "asymmetry": 0.09, "isotope": "61Ni", "quadrupole_coupling_size_MHz": 3.07, "highest_NQR_line_MHz": 1.54}, "Ir": {"Vzz_1e21_V_per_m2": -6.81, "asymmetry": 0.12, "Vzz_axis": "along b (towards a neighbouring Ir)", "isotope": "191Ir", "quadrupole_coupling_size_MHz": 134, "highest_NQR_line_MHz": 67.4}}}, "ground_state": {"method": "r²SCAN", "program": "our DFT code", "energy_above_hull_meV_per_atom": 90, "magnetic_order": "antiferromagnetic", "kind_of_order_is_decided_in_this_method": false}, "notes_on_the_results": {"notes": ["By Löwdin's projections in our DFT code, Ir's d orbitals hold 7.96 electrons, and dxy + dx²−y² − (dxz + dyz)/2 − dz² is −0.04, with z along the axis of Vzz. These counts move charge from anions to cations, so they compare only between sites with like neighbours, and to about 0.03 electron. A positive imbalance makes Vzz more positive, but uneven p orbitals, which aren't counted, often outweigh it.", "The gradient at Ir is less sure than the known error says.", "The gradient at Ni is less sure than the known error says. In our repeats of gradients over 0.3 × 10²¹ V/m² that passed our other checks, our DFT code's and VASP's sizes differed by over a quarter at 17 of 48 sites of Ni, against 4% of the sites of most other elements.", "At Ni, a coarser mesh of k-points may change the gradient by up to a quarter, or by 0.04 × 10²¹ V/m² where it is small.", "The remaining notes are on the crystal's structure and ground state.", "The crystal lies 90 meV per atom above another structure of this formula, one from Alexandria in space group I4_1/amd.", "The magnetic order is undecided, since the lowest states are too close to rank with confidence. DFT often gives a metal weak moments that the real one lacks, so this one's may not be real.", "We don't give the band gap with spin–orbit coupling, which is in doubt."]}, "run_times": {"this_property": ["Our DFT code, r²SCAN single point with electric field gradients (8 atoms, 3,920 k-points, spin-polarised): 4.8 min on 16 vCPUs (Intel Xeon).", "Our DFT code, r²SCAN single point with electric field gradients on a coarser k-mesh as a check (8 atoms, 1,936 k-points, spin-polarised): 79 s on 16 vCPUs (Intel Xeon).", "Our DFT code, r²SCAN single point (8 atoms, 2,178 k-points, spin-polarised): 50 s on 16 vCPUs (Intel Xeon).", "Together these used 1.8 vCPU-hours."]}}